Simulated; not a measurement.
{"formula": "Rb2O2", "space_group": "Cmce", "property": "relaxed structure and formation energy", "method": {"name": "r²SCAN", "program": "dft", "known_error": "On oxides and halides in our tests, it missed measured formation enthalpies by 0.07 eV per atom and volumes by 1% on average. Its competing phases and elements may have used any of our builds. Put on one zero, their energies agreed within 0.13 meV per atom in nine of ten, but about one magnetic run in fifty ended in another state."}, "notes": ["A learned potential took the relaxation's first steps, and DFT finished it. No distortion of lower symmetry was looked for, except any that an order of spins or orbitals brings, so the crystal may be unstable against one.", "The hull is built from a list of measured and predicted phases of these elements, in the same method. Most of those were relaxed by a learned potential and then loosely by DFT, which in a few left the potential's cell as it was.", "The formation energy is relative to bcc Rb and O₂ molecules.", "The gap in r²SCAN is typically 20 to 30% too narrow, by our tests."], "structure": {"cell": {"a": 7.074, "b": 7.307, "c": 6.82}, "sites": [["Rb", "8e", 0.25, 0.1622, 0.25], ["O", "8f", 0, 0.0827, 0.5657]], "relaxed_in": "r²SCAN", "before_relaxation": {"source": "a calculated one from the Alexandria database", "space_group": "Cmce", "cell": {"a": 7.17, "b": 7.444, "c": 6.924}, "sites": [["Rb", "8e", 0.25, 0.1634, 0.25], ["O", "8f", 0, 0.0813, 0.5669]]}}, "values": {"formation_energy_eV_per_atom": -1.121, "energy_above_hull_meV_per_atom": 0, "cohesive_energy_eV_per_atom": 2.92, "band_gap_eV": 2.53, "gap_is_direct": false, "least_direct_gap_eV": 2.55, "density_g_per_cm3": 3.82, "volume_Å3_per_atom": 22.03, "magnetic_order": "none", "dimensions_of_bonding": 3, "is_polar": false, "nearest_neighbours_Å": {"O–O": 1.5, "Rb–O": 2.81}, "neighbours": {"Rb": "6 O (2 at 2.81, 2 at 2.85 and 2 at 2.86 Å)", "O": "1 O at 1.50 Å and 6 Rb (2 at 2.81, 2 at 2.85 and 2 at 2.86 Å)"}, "shortest_distances_of_other_pairs_Å": {"Rb–Rb": 3.54}, "lowest_mixture_of_other_formulas": [{"formula": "Rb4(O2)3", "space_group": "R3c", "share_of_atoms": 0.625, "formation_energy_eV_per_atom": -1.016, "structure_is_from": "our own calculations"}, {"formula": "Rb2O", "space_group": "Fm-3m", "share_of_atoms": 0.375, "formation_energy_eV_per_atom": -1.059, "structure_is_from": "the Materials Project"}], "energy_above_that_mixture_meV_per_atom": -89}, "measured": ["Measured on Rb2O2 (orthorhombic, Immm): density 3.65 g/cm³.", "Measured on Rb2O2 (Immm): formation enthalpy -472 kJ/mol (298 K).", "Measured on Rb2O2 (Immm): formation enthalpy -478.66 kJ/mol (298 K)."], "notes_on_the_results": {"notes": ["The Rb₄(O₂)₃ in the mixture lies 6 meV per atom below a measured form, which is in space group I-43d (COD 1537464).", "Another structure of this formula, a measured one (COD 9008990) in space group Immm, lies 4 meV per atom below the crystal, which counts as a tie, and has nearly the same volume.", "The relaxed crystal is itself among the listed phases, one built by analogy with a form of KO.", "No moments survive from a start with parallel spins.", "The band gap is indirect, from Γ to a point near k = (0, 0.2, 0). At their nearest, the two edges' k-points lie 0.17 Å⁻¹ apart. The least direct gap lies at Γ. Here k is in the reciprocal axes of the conventional cell."]}, "run_times": {"relaxation_and_ground_state": ["The learned potential PET-MAD, first guess at the structure, which DFT may not use (8 atoms): 16 s on 4 vCPUs (AMD EPYC).", "r²SCAN single point, 2 runs (8 atoms): 8 s (72 k-points, spin-polarised) and 13 s (216 k-points) on 4 vCPUs (Intel Xeon).", "r²SCAN relaxation (8 atoms, 72 k-points, 4 steps): 10 s on 4 vCPUs (Intel Xeon).", "r²SCAN single point with band energies, 2 runs (8 atoms, 72 k-points): 9 s (bands at 18 k-points) and 15 s (bands at 79 k-points) on 4 vCPUs (Intel Xeon).", "Together these used 4.7 vCPU-minutes."]}}